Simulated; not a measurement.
{"material": "amorphous SiO₂/largely crystalline HfO₂ with an oxide layer of 75% Dy and 25% Gd", "family": "dipole layers between amorphous silica and largely crystalline hafnia", "design": {"dopant": "Gd", "codopant": "Dy", "share": 75}, "added_cations_1e14_per_cm2": {"Dy": 5.44, "Gd": 1.81}, "method": "Learned potentials made this structure. NEP89 quenched the two films, and PET-MAD relaxed them, and then, with every mass set to 25 u, melted the middle of the stack at 5000 K, held it at 3200 K for 4.5 ps, cooled it to 1400 K in 9 ps and then to 100 K, and relaxed it. r²SCAN in VASP at 420 eV (PAW, Γ point, dipole correction) then relaxed it for up to 12 steps, towards 0.12 eV/Å. Atoms tagged 0 stayed where the potentials put them, and those tagged 2 moved as one body. A threshold shift is the vacuum step of a blank, which is the same stack with a layer of HfO₂, less this stack's. The learned potential is poor for open 4f shells, so it melted Y in place of Dy, and only the DFT relaxation tells the two apart. There Dy is trivalent, with its 4f electrons held in the core, so their levels are left out of the gap. The learned potential is poor for open 4f shells, so it melted Y in place of Gd, and only the DFT relaxation tells the two apart. There Gd is trivalent, with its 4f electrons held in the core, so their levels are left out of the gap. Our DFT code has no PAW file of Eu, Gd or Yb with 4f in the core, so VASP calculated these cells. The undoped ones are our DFT code's.", "check_against_measurements": "This method missed its check: for six elements, differences between mean shifts were 0.32 V off, where 0.25 was allowed and predicting no change gives 0.44. That supports a large change's direction, and not its size. The other quantities are unchecked. Measured with Dy alone, in other stacks: about −0.25 V from a 1 nm cap, of which an unknown share reached the interface (Van Elshocht et al., Journal of Vacuum Science and Technology B 27, 209, 2009). Measured with Gd alone, in other stacks: about −0.35 V from a cap of unknown dose, though +0.11 V without the gate's silicon overlayer (Caraveo-Frescas et al., Applied Physics Letters, 2012).", "limits": "There is no silicon channel, gate metal or fixed charge, and the layer was put at the interface by hand. The potentials have no explicit long-range electrostatics. PET-MAD's energies favour large dipoles more than r²SCAN's do, so it probably exaggerates differences between layers. The slab's free faces can set its gap. The melt's height is fixed by an assumed volume for each oxide, which the added thickness mostly repeats.", "note": "This is one small glass. Its step scatters from glass to glass by 0.6 to 1.2 V, depending on the layer, so only the mean of many is a prediction. A state's shares are of its weight inside VASP's PAW spheres, and another division would give other shares.", "caution": "Some of these results are doubtful; see the notes after them.", "zero_of_the_shifts": "The blank only adds HfO₂ to HfO₂, which should shift nothing, yet its vacuum step lies 0.26 ± 0.05 V from that of the stack with no layer, for an unknown cause. So the zero of these shifts is unsure by about that much, and those from the blank were mostly more negative than the measured ones.", "threshold_shift_of_all_cells_V": {"mean": -0.451, "standard_error": 0.075, "cells": 128, "mean_from_the_stack_with_no_layer": -0.186}, "r2SCAN": {"vacuum_step_hafnia_less_silica_eV": -1.813, "slab_gap_eV": 4.085, "highest_filled_state_shares": {"O": 0.89, "Si": 0.0, "Hf": 0.07, "Dy": 0.03, "Gd": 0.0}, "lowest_empty_state_shares": {"O": 0.14, "Si": 0.0, "Hf": 0.85, "Dy": 0.0, "Gd": 0.0}, "threshold_shift_V": 0.133, "largest_force_left_eV_per_angstrom": 0.099, "dopants": {"Dy": {"effective_coordination_number": 4.76, "oxygen_bond_angstrom": 2.234, "share_of_its_oxygens_on_Si": 0.68, "share_of_its_oxygens_on_Hf": 0.4}, "Gd": {"effective_coordination_number": 5.38, "oxygen_bond_angstrom": 2.302, "share_of_its_oxygens_on_Si": 0.58, "share_of_its_oxygens_on_Hf": 0.42}}, "Si_O_Si_bridges": 37, "oxygens_on_one_Si": 22, "O_O_bonds": 0}, "structure_from_the_learned_potentials": {"cell_angstrom": [10.5, 10.5, 30.0], "elements": "O O Si O O Si O Si Si O O O Si O O O O O O O O O O Si O O O O O Si Si O Si Si O O O O Si O O O O Si Si O Si Si Si O O Si Si O Si O O O Si O O O Si O Si O O Si O O O Si O O Hf O O O Hf O Hf O O O O O O Hf O O Hf O O O O O Hf O Hf O Hf O Hf O Hf Hf O Hf Hf Hf O Hf O O Hf O O Hf O Hf O Hf O O O O O O O O Hf Hf O Hf O O O O Hf O Hf O O O O O O O Dy O O Gd Gd O Dy O O O O Dy Dy Dy Dy O", "tags": "10111001000001111011110001100110010111100010001010000010110100100001101012122121121112211211112112221122221222212121212211221221111211122221121211111111111111111111", "positions_angstrom": [[6.4, 7.015, 11.255], [4.267, 9.809, 9.096], [3.39, 1.53, 11.838], [4.72, 6.084, 15.998], [9.602, 7.121, 13.775], [1.011, 0.326, 7.049], [6.202, 9.382, 7.176], [8.814, 1.025, 15.787], [4.406, 6.244, 7.517], [1.91, 1.123, 5.947], [3.037, 5.492, 7.908], [6.726, 3.792, 5.488], [10.164, 8.204, 6.936], [1.125, 6.644, 10.513], [2.699, 4.568, 17.042], [0.065, 3.624, 12.944], [7.111, 2.627, 12.358], [7.624, 4.59, 7.906], [2.36, 8.918, 10.446], [7.56, 1.158, 16.842], [2.206, 2.551, 12.402], [2.771, 1.026, 10.433], [8.337, 10.475, 8.166], [10.288, 6.881, 9.477], [7.386, 8.302, 9.215], [1.896, 4.037, 9.672], [7.895, 9.178, 11.768], [5.408, 3.419, 7.77], [9.9, 5.67, 8.472], [0.711, 2.122, 13.127], [5.17, 6.446, 12.155], [10.489, 1.35, 7.754], [3.357, 1.663, 6.474], [2.213, 7.636, 11.324], [8.288, 2.269, 6.834], [1.273, 5.866, 13.921], [3.559, 6.684, 11.577], [3.92, 8.593, 15.249], [7.692, 7.92, 10.751], [9.252, 4.658, 5.984], [2.946, 2.609, 7.755], [0.332, 9.541, 6.323], [5.337, 7.188, 13.57], [2.288, 4.052, 8.083], [7.985, 3.82, 6.516], [8.599, 2.178, 9.47], [5.921, 3.451, 11.697], [4.647, 9.438, 7.555], [2.796, 10.19, 9.583], [0.233, 6.815, 6.301], [1.908, 10.267, 8.273], [6.268, 4.406, 8.759], [8.918, 1.454, 8.072], [4.84, 5.424, 6.152], [4.998, 7.445, 15.189], [10.433, 8.205, 8.55], [10.379, 1.09, 12.246], [6.438, 3.922, 10.241], [7.622, 9.087, 7.829], [9.09, 7.042, 10.587], [4.16, 0.255, 6.702], [5.475, 5.844, 8.726], [0.708, 7.391, 13.931], [4.175, 7.852, 7.308], [10.364, 5.351, 6.939], [8.543, 8.26, 6.776], [1.026, 4.237, 7.082], [1.402, 5.476, 17.387], [8.472, 0.178, 14.458], [4.233, 2.712, 5.558], [4.609, 2.521, 11.505], [5.255, 3.833, 6.173], [6.553, 5.321, 18.11], [6.678, 0.751, 24.452], [4.417, 2.38, 20.118], [6.681, 4.25, 24.462], [1.427, 0.749, 24.452], [2.707, 7.95, 20.404], [2.722, 9.491, 24.083], [8.162, 10.302, 19.69], [9.885, 6.033, 20.009], [9.448, 2.498, 22.693], [9.162, 2.624, 15.542], [8.168, 5.379, 16.028], [5.738, 3.289, 16.394], [9.119, 7.75, 24.504], [6.726, 5.997, 22.5], [4.719, 4.654, 17.354], [0.636, 9.56, 18.744], [6.723, 9.5, 22.495], [2.745, 5.986, 20.486], [8.873, 2.571, 19.177], [5.465, 7.784, 20.932], [8.055, 5.054, 20.284], [6.727, 2.507, 22.498], [6.292, 2.562, 19.084], [7.49, 3.085, 20.531], [1.475, 5.995, 22.5], [2.725, 2.494, 24.086], [6.679, 7.752, 24.453], [6.366, 9.528, 20.05], [2.785, 0.978, 20.355], [7.974, 9.497, 24.078], [4.195, 9.493, 22.693], [0.061, 0.748, 22.978], [7.975, 2.496, 24.082], [9.547, 6.894, 18.214], [7.975, 5.997, 24.085], [2.723, 5.992, 24.088], [0.06, 7.747, 22.979], [3.868, 7.744, 24.51], [0.126, 8.471, 17.051], [3.873, 4.243, 24.512], [5.495, 0.803, 20.932], [5.309, 7.745, 22.982], [0.004, 7.626, 20.893], [4.197, 5.995, 22.699], [9.652, 0.713, 18.846], [1.426, 7.744, 24.455], [0.064, 4.248, 22.983], [0.108, 4.223, 20.885], [1.774, 9.69, 20.415], [9.119, 0.745, 24.504], [9.446, 9.499, 22.687], [4.296, 5.773, 19.274], [3.867, 0.739, 24.506], [1.477, 2.504, 22.499], [3.879, 2.62, 18.223], [0.2, 0.771, 20.795], [7.069, 7.675, 19.033], [6.21, 6.12, 20.071], [5.314, 4.247, 22.986], [0.864, 2.06, 18.519], [1.287, 2.593, 20.37], [1.463, 7.003, 16.938], [4.2, 2.497, 22.699], [1.473, 9.495, 22.496], [9.123, 4.246, 24.506], [5.309, 0.745, 22.98], [5.606, 4.117, 20.904], [7.666, 6.955, 17.168], [1.43, 4.247, 24.461], [1.173, 1.636, 14.594], [9.447, 5.997, 22.696], [0.283, 4.52, 16.722], [9.968, 0.276, 16.78], [3.643, 0.364, 12.865], [8.864, 8.315, 16.224], [2.601, 10.113, 14.579], [6.486, 7.943, 15.704], [0.859, 8.608, 15.056], [1.686, 4.586, 11.675], [7.765, 3.448, 17.182], [5.325, 10.076, 18.554], [1.89, 2.42, 16.678], [3.31, 0.892, 16.145], [1.559, 8.136, 12.711], [1.298, 5.607, 19.08], [5.304, 4.843, 12.357], [5.262, 1.135, 17.112], [9.834, 4.764, 14.756], [8.029, 8.626, 14.151], [8.421, 1.179, 11.437], [2.904, 3.799, 20.576]]}, "structure_after_r2SCAN": {"cell_angstrom": [10.5, 10.5, 30.0], "elements": "O O Si O O Si O Si Si O O O Si O O O O O O O O O O Si O O O O O Si Si O Si Si O O O O Si O O O O Si Si O Si Si Si O O Si Si O Si O O O Si O O O Si O Si O O Si O O O Si O O Hf O O O Hf O Hf O O O O O O Hf O O Hf O O O O O Hf O Hf O Hf O Hf O Hf Hf O Hf Hf Hf O Hf O O Hf O O Hf O Hf O Hf O O O O O O O O Hf Hf O Hf O O O O Hf O Hf O O O O O O O Dy O O Gd Gd O Dy O O O O Dy Dy Dy Dy O", "tags": "10111001000001111011110001100110010111100010001010000010110100100001101012122121121112211211112112221122221222212121212211221221111211122221121211111111111111111111", "positions_angstrom": [[6.426, 6.971, 11.207], [4.267, 9.809, 9.096], [3.386, 1.512, 11.824], [4.459, 5.988, 15.696], [9.359, 7.125, 13.572], [1.011, 0.326, 7.049], [6.202, 9.382, 7.176], [8.564, 0.972, 15.492], [4.406, 6.244, 7.517], [1.91, 1.123, 5.947], [3.037, 5.492, 7.908], [6.726, 3.792, 5.488], [10.164, 8.204, 6.936], [1.148, 6.646, 10.444], [2.43, 4.521, 16.782], [-0.027, 3.544, 12.77], [7.15, 2.685, 12.37], [7.624, 4.59, 7.906], [2.348, 8.962, 10.46], [7.243, 1.1, 16.456], [2.176, 2.508, 12.378], [2.809, 1.072, 10.382], [8.337, 10.475, 8.166], [10.288, 6.881, 9.477], [7.386, 8.302, 9.215], [1.904, 4.025, 9.666], [7.834, 9.189, 11.703], [5.408, 3.419, 7.77], [9.9, 5.67, 8.472], [0.637, 2.058, 12.971], [5.168, 6.459, 12.09], [10.489, 1.35, 7.754], [3.357, 1.663, 6.474], [2.194, 7.648, 11.28], [8.288, 2.269, 6.834], [1.011, 5.842, 13.791], [3.555, 6.728, 11.567], [3.64, 8.484, 15.001], [7.698, 7.903, 10.725], [9.252, 4.658, 5.984], [2.946, 2.609, 7.755], [0.332, 9.541, 6.323], [5.388, 7.261, 13.474], [2.288, 4.052, 8.083], [7.985, 3.82, 6.516], [8.599, 2.178, 9.47], [5.921, 3.458, 11.715], [4.647, 9.438, 7.555], [2.799, 10.211, 9.576], [0.233, 6.815, 6.301], [1.908, 10.267, 8.273], [6.268, 4.406, 8.759], [8.918, 1.454, 8.072], [4.84, 5.424, 6.152], [4.787, 7.412, 15.045], [10.433, 8.205, 8.55], [10.385, 0.998, 12.058], [6.389, 3.897, 10.236], [7.622, 9.087, 7.829], [9.102, 7.041, 10.59], [4.16, 0.255, 6.702], [5.475, 5.844, 8.726], [0.46, 7.376, 13.771], [4.175, 7.852, 7.308], [10.364, 5.351, 6.939], [8.543, 8.26, 6.776], [1.026, 4.237, 7.082], [1.116, 5.405, 17.131], [8.29, 0.123, 14.145], [4.233, 2.712, 5.558], [4.631, 2.492, 11.591], [5.255, 3.833, 6.173], [6.265, 5.287, 17.832], [6.425, 0.667, 24.139], [4.151, 2.311, 19.844], [6.428, 4.166, 24.149], [1.174, 0.665, 24.139], [2.429, 7.87, 20.107], [2.469, 9.407, 23.77], [7.9, 10.223, 19.38], [9.607, 5.932, 19.744], [9.195, 2.415, 22.38], [8.923, 2.565, 15.255], [7.905, 5.362, 15.755], [5.429, 3.235, 16.14], [8.867, 7.667, 24.191], [6.473, 5.913, 22.187], [4.441, 4.607, 17.093], [0.403, 9.502, 18.479], [6.47, 9.417, 22.182], [2.473, 5.911, 20.206], [8.608, 2.451, 18.91], [5.182, 7.689, 20.639], [7.784, 4.923, 19.964], [6.474, 2.423, 22.185], [6.015, 2.474, 18.778], [7.217, 2.964, 20.222], [1.222, 5.911, 22.187], [2.472, 2.411, 23.773], [6.426, 7.668, 24.14], [6.124, 9.424, 19.778], [2.545, 0.912, 20.075], [7.721, 9.413, 23.766], [3.942, 9.409, 22.38], [-0.192, 0.665, 22.666], [7.722, 2.413, 23.77], [9.305, 6.8, 17.963], [7.722, 5.914, 23.772], [2.471, 5.908, 23.775], [-0.193, 7.664, 22.666], [3.615, 7.661, 24.197], [-0.138, 8.397, 16.831], [3.62, 4.159, 24.199], [5.265, 0.742, 20.639], [5.056, 7.661, 22.669], [-0.263, 7.527, 20.602], [3.944, 5.911, 22.386], [9.423, 0.623, 18.589], [1.174, 7.66, 24.142], [-0.189, 4.164, 22.67], [-0.156, 4.131, 20.593], [1.553, 9.623, 20.126], [8.866, 0.661, 24.19], [9.193, 9.415, 22.374], [4.027, 5.703, 19.013], [3.614, 0.656, 24.193], [1.224, 2.421, 22.186], [3.598, 2.57, 17.97], [-0.038, 0.694, 20.512], [6.881, 7.577, 18.853], [5.942, 6.027, 19.795], [5.061, 4.163, 22.673], [0.602, 1.981, 18.254], [1.038, 2.527, 20.087], [1.178, 6.931, 16.686], [3.947, 2.413, 22.386], [1.22, 9.412, 22.183], [8.87, 4.162, 24.193], [5.056, 0.661, 22.667], [5.348, 4.025, 20.606], [7.438, 6.892, 16.968], [1.177, 4.164, 24.148], [0.987, 1.568, 14.459], [9.194, 5.914, 22.383], [-0.009, 4.449, 16.482], [9.661, 0.22, 16.542], [3.575, 0.288, 12.801], [8.605, 8.261, 16.012], [2.36, 10.038, 14.405], [6.191, 7.954, 15.7], [0.588, 8.593, 14.892], [1.658, 4.583, 11.667], [7.492, 3.394, 16.887], [5.063, 9.957, 18.307], [1.705, 2.351, 16.477], [3.06, 0.747, 16.002], [1.434, 8.099, 12.63], [1.028, 5.523, 18.82], [5.275, 4.861, 12.335], [5.022, 1.05, 16.888], [9.577, 4.696, 14.512], [7.728, 8.565, 13.992], [8.375, 1.132, 11.427], [2.646, 3.728, 20.3]]}, "notes_on_the_results": {"known_limit": "Where our DFT code holds a lanthanide's 4f shell in the core, it uses pslibrary's PAW files with an added f projector. That projector was set by agreement with VASP, so a repeat in VASP isn't wholly independent. "}, "run_times": ["melt and quench of 2 cells with the learned potential PET-MAD, 64 runs (164 atoms): 3,601 to 6,739 s each on 4 vCPUs (AMD EPYC).", "r²SCAN relaxation in VASP, 128 runs (164 atoms): 1,107 to 6,938 s each on 16 vCPUs (AMD EPYC, Intel Xeon).", "HSE06 single point in VASP, 4 runs (164 atoms): 1,391 to 2,169 s each on 16 vCPUs (AMD EPYC, Intel Xeon)."]}